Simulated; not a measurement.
{"formula": "Ba2SrBi2", "space_group": "P-3m1", "property": "lattice thermal conductivity", "of": {"temperature_K": 600}, "method": {"name": "the phonons' Boltzmann equation with three-phonon, four-phonon and isotope scattering, and wave-like tunnelling between branches, on forces from r²SCAN+rVV10", "program": "The DFT code, phono3py 4.13 and FourPhonon 1.3, with our own scripts for the force constants", "known_error": "In our test of r²SCAN near 300 K on 7 crystals with such strongly damped phonons, it was typically a factor of 1.4 from the measured value, and mostly too low."}, "notes": ["The crystal is taken as perfectly ordered, and any mixing of its elements on one kind of site, as in a solid solution, would usually lower the conductivity, and greatly if their masses differ widely.", "The conductivity is a mean over directions, for the perfect lattice as it is at 0 K, whether or not that survives to this temperature.", "The force constants were fitted to the forces in 114 randomly displaced supercells, with Born charges found by perturbation theory with r²SCAN.", "The strongest bonds set the cubic forces' share, which says little of a loosely held atom.", "The carriers' medians are weighted by the heat that each mode carries, and that of the free path needn't be the product of the other two. These medians follow whichever modes still carry the heat, so more scattering can raise them.", "Branches are counted from the lowest at each wavevector.", "The phonons' mesh has 2,475 wavevectors, and a listed mode's share of the heat is that of all its equivalent wavevectors together. The modes nearest Γ also stand for the longer waves that the mesh misses, so their shares, and those of the lowest frequencies, depend on the mesh. The four-phonon rates are sampled at random, so the lifetime and share of a mode that is scattered mostly that way can be far off.", "Tunnelling between branches is in the conductivity, and is left out of the shares of the heat and of the medians.", "Wavevectors q are in the reciprocal axes of the conventional cell.", "The vibrations are calculated without spin–orbit coupling, which can shift them with such heavy atoms.", "The remaining notes are on the crystal's structure and ground state.", "The ground state's two gaps alone don't show whether spin–orbit coupling has inverted the bands.", "Without spin–orbit coupling, the gap in r²SCAN+rVV10 of a compound of Pb, Bi or Po can be far wider than the real one, as it is in PbTe and Bi₂Te₃.", "With spin–orbit coupling a gap in r²SCAN+rVV10 is usually too narrow, unless the bands are inverted, so it needn't be nearer the real one than the gap without."], "caution": "Some of these results are doubtful; see the notes after them.", "values": {"conductivity_W_per_m_K": 0.48, "conductivity_by_axis_W_per_m_K": {"a": 0.45, "b": 0.45, "c": 0.54}, "isotopically_pure_conductivity_W_per_m_K": 0.48, "conductivity_in_100_nm_grains_W_per_m_K": 0.4, "conductivity_by_axis_within_one_100_nm_grain_W_per_m_K": {"a": 0.38, "b": 0.38, "c": 0.43}, "frequency_below_which_heat_is_carried_in_100_nm_grains_cm-1": {"50%": 29, "90%": 74}, "percent_of_heat_by_the_lowest_three_branches_in_100_nm_grains": 71, "lattice_thermal_diffusivity_mm2_per_s": 0.52, "isochoric_heat_capacity_MJ_per_m3_K": 0.93, "heat_carriers": {"median_free_path_nm": 9.2, "median_speed_km_per_s": 1.5, "median_lifetime_ps": 5.3, "percent_of_heat_capacity_that_carries_half_the_heat": 1.1}, "frequency_below_which_heat_is_carried_cm-1": {"50%": 24, "90%": 67}, "percent_of_heat_by_frequency_cm-1": {"0 to 10": 16, "10 to 20": 26, "20 to 30": 19, "30 to 40": 12, "40 to 50": 6, "50 to 60": 7, "60 to 70": 4, "70 to 80": 2, "80 to 90": 2, "90 to 100": 1, "over 100": 4}, "percent_of_heat_by_branch": {"1": 18, "2": 35, "3": 23, "4": 3, "5": 5, "6": 4, "7 to 15": 11}, "modes_that_carry_the_most_heat": [{"branch": 2, "at": "q = (1/15, 0, 0)", "equivalent_wavevectors": 6, "frequency_cm-1": 7, "speed_km_per_s": 1.6, "lifetime_ps": 75, "percent_of_heat": 4.3}, {"branch": 3, "at": "q = (1/15, 0, 0)", "equivalent_wavevectors": 6, "frequency_cm-1": 12, "speed_km_per_s": 2.8, "lifetime_ps": 21, "percent_of_heat": 3.4}, {"branch": 3, "at": "q = (0, 1/15, 1/11)", "equivalent_wavevectors": 6, "frequency_cm-1": 17, "speed_km_per_s": 2.8, "lifetime_ps": 21, "percent_of_heat": 3.1}, {"branch": 2, "at": "q = (1/15, 0, 1/11)", "equivalent_wavevectors": 6, "frequency_cm-1": 10, "speed_km_per_s": 1.7, "lifetime_ps": 56, "percent_of_heat": 2.9}, {"branch": 2, "at": "q = (1/15, 1/15, 0)", "equivalent_wavevectors": 6, "frequency_cm-1": 13, "speed_km_per_s": 1.7, "lifetime_ps": 60, "percent_of_heat": 2.8}, {"branch": 1, "at": "q = (0, 0, 1/11)", "equivalent_wavevectors": 2, "frequency_cm-1": 6, "speed_km_per_s": 1.6, "lifetime_ps": 140, "percent_of_heat": 2.5}, {"branch": 2, "at": "q = (0, 0, 1/11)", "equivalent_wavevectors": 2, "frequency_cm-1": 6, "speed_km_per_s": 1.6, "lifetime_ps": 140, "percent_of_heat": 2.5}, {"branch": 2, "at": "q = (1/15, 0, 2/11)", "equivalent_wavevectors": 6, "frequency_cm-1": 15, "speed_km_per_s": 1.6, "lifetime_ps": 44, "percent_of_heat": 1.6}], "heat_capacity_weighted_anharmonic_linewidth_percent_of_frequency": 7.3, "cubic_forces_at_classical_thermal_displacements_percent_of_harmonic": 29, "four_phonon_percent_of_heat_carrying_phonons_scattering": 17, "tunnelling_percent_of_conductivity": 20}, "structure": {"cell": {"a": 5.858, "c": 7.435}, "sites": [["Ba", "2d", "1/3", "2/3", 0.3042], ["Sr", "1a", 0, 0, 0], ["Bi", "2d", "1/3", "2/3", 0.796]], "relaxed_in": "r²SCAN+rVV10", "starting_structure": "a guess, made by putting other elements into another crystal's structure, and relaxing or resizing it with learned potentials"}, "ground_state": {"method": "r²SCAN+rVV10", "program": "dft", "energy_above_hull_meV_per_atom": 49, "magnetic_order": "none"}, "notes_on_the_results": {"notes": ["The conductivity would be 17% higher without four-phonon scattering, and 1% lower in the relaxation-time approximation.", "Our own correction for the longest sound waves, which phono3py's mesh samples poorly, gives 9% of the conductivity.", "The grains' walls are taken to scatter every phonon. The conductivity in grains includes 0.09 W/(m K) of tunnelling, which was calculated again with the walls' scattering added to the modes' widths. The values by axis within one grain include tunnelling.", "Tunnelling isn't calculated again for the mean values without four-phonon scattering and with one isotope of each element, but is held at 0.10 W/(m K).", "By the fitted force constants, the lowest optical mode at Γ is 50 cm⁻¹, moving the atoms mostly perpendicular to c, with 65% of its kinetic energy on Bi and 35% on Ba; and the lowest mode of the waves that double the cell, at A, is 26 cm⁻¹, moving the atoms mostly perpendicular to c, with 58% of its kinetic energy on Bi, 29% on Ba and 13% on Sr. Under 40 cm⁻¹ the fit can be off by tens of cm⁻¹, and can hide a weak instability. A mode can be low because its atoms are heavy, so these shares needn't show which atom is held most loosely.", "At 600 K its phonons are strongly damped. Heat then also shifts their frequencies, which is left out, and can change the value by a third or more.", "A separate calculation of its harmonic spectrum, by frozen waves, found no imaginary mode at its own wavevectors.", "The remaining notes are on the crystal's structure and ground state.", "Another structure of this formula, one from Alexandria in space group Cmc2_1, lies 14 meV per atom below the crystal."]}, "run_times": {"this_property": ["Drawing of randomly displaced supercells: 1 s on 4 vCPUs (AMD EPYC).", "r²SCAN+rVV10 single point, 118 runs: from 13 s (20 atoms, 3×3×3 k-mesh) to 99 s (30 atoms, 36 k-points) on 16 vCPUs, summing to 57 min.", "r²SCAN DFPT permittivity and Born charges with their ground state (5 atoms, 240 k-points, further k-points of its own for the field's response): 32 s on 16 vCPUs (Intel Xeon).", "phono3py and FourPhonon, phonon Boltzmann transport with three-phonon scattering and randomly sampled four-phonon processes, after a fit of force constants to given forces (5 atoms, 2,475 three-phonon q-points): 2.3 min on 16 vCPUs (Intel Xeon).", "Together these used 16 vCPU-hours."]}}